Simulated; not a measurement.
{"formula": "UMoB4", "space_group": "Pbam", "property": "relaxed structure and formation energy", "method": {"name": "r²SCAN", "program": "dft", "known_error": "On compounds of Pa to Cm in our tests, with or without rVV10, it missed over 50 measured formation enthalpies by 0.07 to 0.08 eV per atom and 147 volumes by 2.2% on average."}, "notes": ["A learned potential took the relaxation's first steps, and DFT finished it. No distortion of lower symmetry was looked for, except any that an order of spins or orbitals brings, so the crystal may be unstable against one.", "The values with spin–orbit coupling rest on a further run, with no atom moved and the spins started along c. All the others leave it out. With Pa to Cm we haven't tested the coupling's effect on the formation energy against measurement, and it can differ much between functionals and between programs.", "The hull is built from a list of measured and predicted phases of these elements, in the same method. Most of those were relaxed by a learned potential and then loosely by DFT, which in a few left the potential's cell as it was.", "In our tests the cohesive energies of 22 transition metals missed by 0.4 eV per atom on average, and a compound carries its elements' errors in proportion.", "In our tests the cohesive energies of Th to Cm missed by up to 1 eV per atom.", "The states at the Fermi level are averaged over about 0.1 eV.", "A label such as B1 counts that element's sites, in the structure's order.", "A partly filled 5f shell has several states in r²SCAN, and a calculation can end in one that is up to 0.1 eV per atom above the lowest, with another gap and another ranking of the magnetic orders. In our tests, r²SCAN's volumes for metals with moments on uranium ran from 4% too small to 7% too large.", "The moments on uranium are the spins alone, without the orbital moment, which opposes the spin and is usually as large or larger. The real moments on uranium, and their order, may be quite different, and in many such metals they vanish.", "Uranium has no stable isotope, so this crystal is radioactive.", "DFT can miss strong correlation in the 5f bands of uranium, so the real states at the Fermi level may be quite different.", "r²SCAN can give a metal moments that are too large, or that the real one lacks, and can choose the wrong order."], "structure": {"cell": {"a": 5.945, "b": 11.544, "c": 3.692}, "sites": [["U", "4g", 0.1275, 0.1501, 0], ["Mo", "4g", 0.1355, 0.4101, 0], ["B", "4h", 0.0251, 0.6928, 0.5], ["B", "4h", 0.1149, 0.5469, 0.5], ["B", "4h", 0.1333, 0.9674, 0.5], ["B", "4h", 0.2122, 0.8125, 0.5]], "relaxed_in": "r²SCAN", "before_relaxation": {"source": "a calculated one from the Materials Project", "space_group": "Pbam", "cell": {"a": 5.934, "b": 11.527, "c": 3.677}, "sites": [["U", "4g", 0.1284, 0.1503, 0], ["Mo", "4g", 0.1378, 0.4082, 0], ["B", "4h", 0.0236, 0.6934, 0.5], ["B", "4h", 0.1145, 0.5472, 0.5], ["B", "4h", 0.1325, 0.9681, 0.5], ["B", "4h", 0.2077, 0.8122, 0.5]]}}, "values": {"formation_energy_eV_per_atom": -0.577, "energy_above_hull_meV_per_atom": 5, "cohesive_energy_eV_per_atom": 6.55, "band_gap_eV": 0.0, "states_at_fermi_level_per_eV_per_atom": 0.45, "unenhanced_sommerfeld_coefficient_mJ_per_K2_per_mol_of_atoms": 1.05, "density_g_per_cm3": 9.89, "volume_Å3_per_atom": 10.56, "magnetic_order": "antiferromagnetic", "kind_of_order_is_decided_in_this_method": true, "net_moment_μB_per_formula_unit": 0.0, "formation_energy_with_spin_orbit_eV_per_atom": -0.598, "band_gap_with_spin_orbit_eV": 0.0, "states_at_fermi_level_with_spin_orbit_per_eV_per_atom": 0.46, "dimensions_of_bonding": 3, "is_polar": false, "nearest_neighbours_Å": {"B–B": 1.74, "Mo–B": 2.34, "U–B": 2.68}, "neighbours": {"U": "14 B at 2.68 to 2.81 Å, 4 Mo at 3.00 to 3.11 Å and 5 U (2 at 3.69, 2 at 3.76 and 1 at 3.78 Å)", "Mo": "10 B at 2.34 to 2.43 Å, 1 Mo at 2.63 Å and 4 U at 3.00 to 3.11 Å", "B1": "3 B (2 at 1.77 and 1 at 1.86 Å), 2 Mo at 2.39 Å and 4 U (2 at 2.74 and 2 at 2.81 Å)", "B2": "3 B (1 at 1.74, 1 at 1.76 and 1 at 1.77 Å), 4 Mo (2 at 2.42 and 2 at 2.43 Å) and 2 U at 2.68 Å", "B3": "3 B (1 at 1.75, 1 at 1.76 and 1 at 1.85 Å), 2 Mo at 2.39 Å and 4 U (2 at 2.77 and 2 at 2.80 Å)", "B4": "3 B (1 at 1.77, 1 at 1.85 and 1 at 1.86 Å), 2 Mo at 2.34 Å and 4 U (2 at 2.77 and 2 at 2.80 Å)"}, "lowest_mixture_of_other_formulas": [{"formula": "U5Mo10B24", "space_group": "Pmmn", "share_of_atoms": 0.542, "formation_energy_eV_per_atom": -0.582, "structure_is_from": "the Materials Project"}, {"formula": "U2MoB6", "space_group": "Pbam", "share_of_atoms": 0.25, "formation_energy_eV_per_atom": -0.598, "structure_is_from": "the Materials Project"}, {"formula": "UB4", "space_group": "P4/mbm", "share_of_atoms": 0.208, "formation_energy_eV_per_atom": -0.564, "structure_is_from": "the Materials Project"}], "energy_above_that_mixture_meV_per_atom": 5}, "notes_on_the_results": {"notes": ["The formation energy is relative to α-U, bcc Mo and α-rhombohedral B.", "Another structure of this formula, one from the Materials Project in space group Cmmm, lies 1 meV per atom above the crystal, which counts as a tie, and has nearly the same volume.", "The relaxed crystal is itself among the listed phases, one from the Materials Project, and the Materials Project or the COD lists a sample in its space group."]}, "run_times": {"relaxation_and_ground_state": ["The learned potential PET-OMat, first guess at the structure, which DFT may not use (24 atoms): 14 s on 4 vCPUs (AMD EPYC).", "r²SCAN single point (24 atoms, 48 k-points, spin-polarised): 41 s on 4 vCPUs (AMD EPYC).", "r²SCAN single point, 18 runs: from 16 s (24 atoms, 210 k-points, light settings) to 2.3 min (48 atoms, 180 k-points, spin-polarised) on 16 vCPUs (AMD EPYC), summing to 22 min.", "r²SCAN relaxation, 2 runs (spin-polarised): 3.5 min (24 atoms, 160 k-points, 8 steps) and 4.6 min (48 atoms, 80 k-points, 6 steps) on 16 vCPUs (AMD EPYC).", "r²SCAN single point with band energies (48 atoms, 180 k-points, bands at 120 k-points, spin-polarised): 3.5 min on 16 vCPUs (AMD EPYC).", "r²SCAN single point with density of states (48 atoms, 54 k-points, 432-point k-mesh for the density of states, spin-polarised): 82 s on 16 vCPUs (AMD EPYC).", "r²SCAN+SOC single point with density of states (48 atoms, 54 k-points, 432-point k-mesh for the density of states): 38 min on 16 vCPUs (AMD EPYC).", "Together these used 19 vCPU-hours."]}}